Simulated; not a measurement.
{"formula": "K4OsO4", "space_group": "I4/m", "property": "refractive index and optical absorption", "method": {"name": "r²SCAN by independent particles, moved to HSE06's gap, without excitons, local fields, phonons or spin–orbit coupling", "program": "dft", "known_error": "We have no test on magnets, and in our tests on 54 other crystals with direct gaps over 1.2 eV, it missed the refractive index measured below the gap by 3% on average."}, "notes": ["Spin–orbit coupling, which is left out, may change the gap and this spectrum.", "The onsets share the error of HSE06's gap. In our one test on a magnet of a 4d or 5d metal HSE06's gap was about 2 eV wider than the measured one, and in 44 magnetic insulators of 3d metals it missed by 0.7 eV on average.", "The remaining notes are on the crystal's structure and ground state.", "With spin–orbit coupling a gap in r²SCAN is usually too narrow, so it needn't be nearer the real one than the gap without.", "The magnetic orders were compared without spin–orbit coupling, which is strong on Os, and can change which is lowest.", "r²SCAN can choose the wrong magnetic order, or give one to a crystal that really has none."], "caution": "Some of these results are doubtful; see the notes after them.", "structure": {"cell": {"a": 7.76, "c": 5.413}, "sites": [["K", "8h", 0.2062, 0.4105, 0], ["Os", "2a", 0, 0, 0], ["O", "8h", 0.0745, 0.767, 0]], "relaxed_in": "r²SCAN", "starting_structure": "a guess, made by putting other elements into another crystal's structure, and relaxing or resizing it with learned potentials"}, "values": {"refractive_index_at_long_wavelengths": 1.88, "electronic_permittivity": 3.55, "refractive_index_at_589_nm": 1.96, "refractive_index_at_589_nm_by_polarisation": {"across c": 2.02, "along c": 1.82}, "birefringence_at_long_wavelengths": 0.179, "birefringence_at_589_nm": 0.203, "abbe_number": null, "onset_of_direct_absorption_at_1_per_μm_eV": 2.33, "onset_above_band_gap_eV": 0.02, "onset_of_direct_absorption_at_10_per_μm_eV": 3.02, "direct_absorption_at_589_nm_per_μm": 0, "efficiency_of_an_ideal_solar_cell_0.5_μm_thick_by_direct_absorption_percent": 3.4}, "ground_state": {"method": "r²SCAN", "program": "dft", "energy_above_hull_meV_per_atom": 0, "magnetic_order": "antiferromagnetic"}, "notes_on_the_results": {"notes": ["Every transition is moved up by 1.24 eV, which makes the least direct gap 2.32 eV, as in HSE06. That is also its band gap, to within 0.02 eV.", "The transition across r²SCAN's least direct gap is forbidden or nearly so: its Kane energy 2|p|²/m is under 0.01 eV. The first transition at that point whose mean Kane energy is 1 eV or more lies 2.75 eV higher.", "Some polarisation reaches 1 per μm at 2.32 eV, but from 2.41 to 2.89 eV none does, and only at 2.95 eV do they all. By axis, it is first reached at 2.33 eV across c and 2.34 eV along c. In between, the strongest absorption falls back to 0.00 per μm, at 2.54 eV.", "Up to 9 eV, the mean ε₂, smoothed by 0.1 eV, has peaks of 0.37 at 3.0 eV, 7.5 at 5.1 eV, 5.7 at 6.1 eV and 1.6 at 8.0 eV.", "The mean index rises by 0.0471 from 656 to 486 nm, for an Abbe number of 20.3, which doesn't count, since the crystal absorbs at or near those wavelengths.", "The mean indices, the absorption, its onsets and the efficiency are from n and k averaged over the three principal polarisations, whose permittivities are the eigenvalues of the complex tensor. The electronic permittivity is the mean of those eigenvalues in the static limit, and so needn't be the mean index squared.", "Sunlight (AM1.5G) offers 8.8 mA/cm² above the band gap of 2.31 eV, of which a film 500 nm thick on a mirror, with no reflection at its front, absorbs 1.9. With only the radiative loss of a perfect absorber with that gap, a film's efficiency would be 3.4%. That is as uncertain as the absorption near the edge.", "The shift exceeds the gap that it corrects, so the strength of the absorption near the edge is uncertain. Where that absorption is strong, the index is uncertain too, even at long wavelengths. In a magnet one shift for all transitions is crude, and those within an ion's own shell, which colour many such crystals, are missing. If p, d or f levels of Os form a band edge, spin–orbit coupling mixes them, which can brighten a weak or forbidden transition, though not one that parity forbids, and can shrink the spread between polarisations.", "The order of its spins splits polarisations that the given structure makes alike, so the spread of the onsets is unsure, and the birefringence may owe something to that order.", "A weaker band lies below the main absorption, and the onset at 1 per μm may be either's.", "The remaining notes are on the crystal's structure and ground state.", "Without a U, the gap in r²SCAN of a compound with moments on an open d shell can be several times too narrow."]}, "run_times": {"this_property": ["HSE06 single point with band energies (18 atoms, 32 k-points, bands at 7 k-points, spin-polarised): 89 s on 16 vCPUs (Intel Xeon).", "r²SCAN single point with independent-particle optics (18 atoms, 128 k-points, 32-point k-mesh for the optics, 151 bands, k·p interpolation between the k-points, spin-polarised): 2.3 min on 16 vCPUs (Intel Xeon).", "r²SCAN single point with independent-particle optics (18 atoms, 128 k-points, 1 k-point for the optics, 35 empty bands, spin-polarised): 2.0 min on 16 vCPUs (Intel Xeon).", "Together these used 94 vCPU-minutes."]}}